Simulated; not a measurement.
{"formula": "LaHfSbO6", "space_group": "P-31c", "property": "Mössbauer parameters", "of": {"nucleus": "121Sb"}, "method": {"name": "r²SCAN", "program": "dft", "known_error": "In our tests its isomer shifts missed 16 measured ones by 0.5 mm/s on average, and its quadrupole couplings missed 83 measured ones of various elements, three of them Sb's, by 10% in the median."}, "notes": ["The parameters are for atoms at rest. Velocities are for the γ ray of 37.13 keV. The coupling is eQVzz, for the ground level's tabulated quadrupole moment Q of −543 mb (Stone, IAEA, INDC(NDS)-0833, 2021).", "The isomer shift is against InSb, from the density at the nucleus by a straight line that is fitted to the measured shifts of 16 sites. In our tests that line put InSb itself at +0.47 mm/s, and not at zero. How well it ranks similar crystals hasn't been tested.", "Spin–orbit coupling is left out, which can move the gradients at and beside Hf and Sb. In our tests it moved some heavy elements' by next to nothing, and Bi's in Bi₂Se₃ by over half.", "The remaining notes are on the crystal's structure and ground state.", "The gap in r²SCAN is typically 20 to 30% too narrow, by our tests."], "structure": {"cell": {"a": 5.396, "c": 10.295}, "sites": [["La", "2b", 0, 0, 0], ["Hf", "2c", "1/3", "2/3", 0.25], ["Sb", "2d", "2/3", "1/3", 0.25], ["O", "12i", 0.0134, 0.3751, 0.6424]], "relaxed_in": "r²SCAN", "starting_structure": "a calculated one from the Alexandria database"}, "values": {"sites": {"Sb": {"isomer_shift_mm_per_s": 8.22, "quadrupole_coupling_mm_per_s": -0.78, "Vzz_1e21_V_per_m2": 1.78, "asymmetry": 0, "Vzz_axis": "along c"}}}, "ground_state": {"method": "r²SCAN", "program": "dft", "energy_above_hull_meV_per_atom": 36, "magnetic_order": "none"}, "notes_on_the_results": {"notes": ["By Löwdin's projections, Sb's valence shell holds 0.97 s and 1.77 p electrons, of which the p orbital along the axis of Vzz holds 0.58 electrons, and the two across it 0.59 each on average. These counts move charge from anions to cations, so they compare only between sites with like neighbours, and to about 0.03 electron. In our tests an imbalance of under 0.2 electron followed the gradient poorly. In a few test crystals an s electron was worth about −19 mm/s of shift, and a p electron +1."]}, "run_times": {"this_property": ["r²SCAN single point with electric field gradients (18 atoms, 196 k-points): 15 s on 4 vCPUs (AMD EPYC).", "r²SCAN single point (18 atoms, 196 k-points): 20 s on 4 vCPUs (AMD EPYC).", "Together these used 2.3 vCPU-minutes."]}}